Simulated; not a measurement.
{"formula": "ErSeI", "space_group": "Pmmn", "property": "electronic permittivity and Born charges", "method": {"name": "HSE06 perturbation theory, with the ions held, on the structure from r²SCAN+rVV10", "program": "our DFT code", "known_error": "In our tests of HSE06 on 19 crystals without moments, the electronic permittivity was typically 2% from the measured one, and at worst 35% too low, but no tested crystal had 4f in the core."}, "notes": ["The indices and the reflectance, at normal incidence, hold well below the gap and above the vibrations, and the polarisability is by Clausius and Mossotti's relation. A single permittivity is a mean over directions, and the single index and the reflectance follow from the mean electronic permittivity. The principal indices are listed lowest first, and the birefringence is their spread.", "Tensors have x along a and y in the plane of a and b, and a Born tensor is that of the atom at its site's listed position, with a row for each direction of the field.", "The structure's stability wasn't tested in HSE06.", "The values leave out spin–orbit coupling.", "The remaining notes are on the crystal's structure and ground state.", "Er is calculated as trivalent, with its 4f electrons held in the core, so their moment and levels are left out. Its PAW file is pslibrary's, regenerated with an added f projector that was set by agreement with VASP.", "The gap in r²SCAN+rVV10 is usually too narrow, but the 4f levels that are left out, above all Pr's and Tb's, can really lie inside a wide gap, and make the real one narrower still.", "With spin–orbit coupling a gap in r²SCAN+rVV10 is usually too narrow, so it needn't be nearer the real one than the gap without.", "The ground state's values with spin–orbit coupling are our DFT code's without it, plus the changes that VASP finds in r²SCAN, since our DFT code can't add it with our PAW files that hold 4f electrons in the core."], "caution": "Some of these results are doubtful; see the notes after them.", "structure": {"origin_choice": 2, "cell": {"a": 4.162, "b": 5.569, "c": 8.831}, "sites": [["Er", "2a", 0.25, 0.25, 0.1246], ["Se", "2b", 0.25, 0.75, 0.0919], ["I", "2b", 0.25, 0.75, 0.6314]], "relaxed_in": "r²SCAN+rVV10", "starting_structure": "a calculated one from the Materials Project"}, "values": {"electronic_permittivity": 4.87, "refractive_index": 2.21, "principal_refractive_indices": [2.054, 2.275, 2.283], "birefringence": 0.229, "reflectance_below_the_gap": 0.142, "electronic_polarisability_Å3_per_formula_unit": 13.8, "electronic_permittivity_tensor": [[5.21, 0, 0], [0, 5.17, 0], [0, 0, 4.22]], "born_charges_e": [{"site": "Er", "mean": 3.6, "tensor": [[4.09, 0, 0], [0, 4.18, 0], [0, 0, 2.53]]}, {"site": "Se", "mean": -2.39, "tensor": [[-2.25, 0, 0], [0, -3.68, 0], [0, 0, -1.26]]}, {"site": "I", "mean": -1.21, "tensor": [[-1.84, 0, 0], [0, -0.5, 0], [0, 0, -1.27]]}]}, "ground_state": {"method": "r²SCAN+rVV10", "program": "our DFT code", "energy_above_hull_meV_per_atom": 0, "magnetic_order_without_4f_moments": "none"}, "notes_on_the_results": {"notes": ["The field's k-mesh was a little too coarse. So HSE06's response is corrected by two thirds of the change that r²SCAN shows from that mesh to a converged one, since HSE06's electronic permittivity changed by about that share in our tests. Uncorrected, the mean electronic permittivity is 4.76.", "Light that passes straight through the layers has indices of 2.275 and 2.283, which differ by 0.009.", "The remaining notes are on the crystal's structure and ground state.", "The ground state's band edges weren't searched for again with spin–orbit coupling, so its gap with that may be too wide."]}, "run_times": {"this_property": ["Our DFT code, HSE06 single point (6 atoms, 24 k-points): 20 s on 16 vCPUs (AMD EPYC).", "Our DFT code, HSE06 DFPT permittivity and Born charges with their ground state (6 atoms, 24 k-points): 10 min on 16 vCPUs (Intel Xeon).", "Our DFT code, r²SCAN DFPT permittivity and Born charges with their ground state (6 atoms, 24 k-points): 2.9 min on 4 vCPUs (Intel Xeon).", "Our DFT code, r²SCAN DFPT permittivity and Born charges with their ground state (6 atoms, 105 k-points, 192-point k-mesh for the field's response in a reduced basis, 720-point k-mesh for the sum of the electric susceptibility): 85 s on 16 vCPUs (AMD EPYC).", "Together these used 3.4 vCPU-hours."]}}